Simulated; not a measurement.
{"formula": "RbK2PdF6", "space_group": "P2_1/c", "property": "Bader charges", "method": {"name": "r²SCAN, with Bader's analysis of the density", "program": "our DFT code", "known_error": "In our tests on over 100 crystals, our DFT code's and VASP's mean charges of an element differed by 0.01 e in the median, and by about 0.3 e at most, in perchlorates, where our DFT code's match a calculation with all the electrons."}, "notes": ["Sites are numbered by element in the order of the structure's list, and are given only where an element's atoms differ by 0.05 e or more.", "A Bader charge is not an oxidation state: in a salt it's usually smaller, and in an alloy it also counts how the atoms share the space.", "Our own script averages the atoms' charges, and gives any maximum of the density on a bond between two like atoms of a non-metal or metalloid to those atoms.", "The remaining notes are on the crystal's structure and ground state.", "r²SCAN can choose the wrong magnetic order, or give one to a crystal that really has none."], "caution": "The crystal's structure or ground state is in some doubt; see the notes after the results.", "structure": {"cell": {"a": 6.254, "b": 6.344, "c": 10.679, "beta": 121.3}, "sites": [["Rb", "2a", 0, 0, 0], ["K", "4e", 0.2754, 0.0572, 0.7588], ["Pd", "2d", 0.5, 0, 0.5], ["F", "4e", 0.1591, 0.0558, 0.2879], ["F", "4e", 0.321, 0.6766, 0.0664], ["F", "4e", 0.4142, 0.246, 0.073]], "relaxed_in": "r²SCAN", "starting_structure": "a calculated one from the Alexandria database"}, "values": {"mean_charges_e": {"Rb": 0.91, "K": 0.9, "Pd": 1.6, "F": -0.72}, "charges_of_unlike_sites_e": {"F1": -0.77, "F2": -0.69, "F3": -0.7}, "mean_basin_volumes_Å3": {"Rb": 25.8, "K": 20.3, "Pd": 12.4, "F": 16.8}}, "ground_state": {"method": "r²SCAN", "program": "our DFT code", "energy_above_hull_meV_per_atom": 31, "magnetic_order": "ferromagnetic", "kind_of_order_is_decided_in_this_method": false}, "notes_on_the_results": {"notes": ["The remaining notes are on the crystal's structure and ground state.", "The magnetic order is undecided, since the lowest states are too close to rank with confidence.", "Without a U, the gap in r²SCAN of a compound with moments on an open d shell can be several times too narrow."]}, "run_times": {"this_property": ["Our DFT code, r²SCAN single point with Bader charges (20 atoms, 120 k-points, spin-polarised): 41 s on 16 vCPUs (Intel Xeon)."]}}